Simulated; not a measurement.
{"formula": "Cu2CdSn3S8", "space_group": "R-3m", "property": "refractive index and optical absorption", "method": {"name": "r²SCAN by independent particles, moved to HSE06's gap, without excitons, local fields, phonons or spin–orbit coupling", "program": "dft", "known_error": "In our tests on 54 crystals with direct gaps over 1.2 eV, it missed the refractive index measured below the gap by 3% on average, while Abbe numbers were about a quarter too high, and absorption near the edge was often only half the measured."}, "notes": ["The onsets share the error of HSE06's gap. In our tests on 80 compounds of Cu or Ag, HSE06 missed the measured gap by 0.35 eV on average, and was usually too narrow.", "The remaining notes are on the crystal's structure and ground state.", "r²SCAN puts Cu's and Ag's filled d levels too high, so such a compound's gap is typically 0.6 to 1.1 eV too narrow, and can close."], "structure": {"cell": {"a": 7.419, "c": 19.313}, "sites": [["Cu", "6c", 0, 0, 0.422], ["Cd", "3a", 0, 0, 0], ["Sn", "9d", 0.5, 0, 0.5], ["S", "6c", 0, 0, 0.2425], ["S", "18h", 0.1611, 0.8389, 0.0898]], "relaxed_in": "r²SCAN", "starting_structure": "a calculated one from the Alexandria database"}, "values": {"refractive_index_at_long_wavelengths": 2.72, "electronic_permittivity": 7.38, "refractive_index_at_589_nm": 3.22, "refractive_index_at_589_nm_by_polarisation": {"across c": 3.42, "along c": 2.8}, "birefringence_at_long_wavelengths": 0.297, "birefringence_at_589_nm": 0.611, "abbe_number": null, "onset_of_direct_absorption_at_1_per_μm_eV": 1.76, "onset_above_band_gap_eV": 0.23, "onset_of_direct_absorption_at_10_per_μm_eV": 2.27, "direct_absorption_at_589_nm_per_μm": 5.1, "efficiency_of_an_ideal_solar_cell_0.5_μm_thick_by_direct_absorption_percent": 22.5}, "ground_state": {"method": "r²SCAN", "program": "dft", "energy_above_hull_meV_per_atom": 0, "magnetic_order": "none"}, "notes_on_the_results": {"notes": ["Every transition is moved up by 0.69 eV, which makes the least direct gap 1.69 eV, as in HSE06. The band gap in HSE06 is 1.53 eV, and without phonons nothing is absorbed between the two.", "The transition across r²SCAN's least direct gap, at Γ, is allowed: its Kane energy 2|p|²/m is 1.42 eV, as a mean over polarisations (2.1 across c and 0.00 along c). That is summed over the 2 transitions within about 0.03 eV of the lowest.", "Some polarisation reaches 1 per μm at 1.72 eV, and at 2.02 eV all of them do, a spread of 0.30 eV. By axis, it is first reached at 1.72 eV across c and 2.02 eV along c.", "Up to 9 eV, the mean ε₂, smoothed by 0.1 eV, has peaks of 4.6 at 3.6 eV and 11 at 6.1 eV.", "Light of 589 nm lies above the direct gap, so the index there is the real part of a complex one, which we haven't tested and which can change fast with the wavelength. The mean index doesn't rise from 656 nm to 486, where it is 3.05 and 3.01, so it has no Abbe number.", "Sunlight (AM1.5G) offers 28.0 mA/cm² above the band gap of 1.53 eV, of which a film 500 nm thick on a mirror, with no reflection at its front, absorbs 20.1 by direct transitions. With only the radiative loss of a perfect absorber with that gap, a film's efficiency would be 22.5%."]}, "run_times": {"this_property": ["HSE06 single point with band energies (14 atoms, 4×4×4 k-mesh, bands at 1 k-point): 15 s on 16 vCPUs (AMD EPYC).", "r²SCAN single point with independent-particle optics (14 atoms, 5×5×5 k-mesh, 132 bands, k·p interpolation between the k-points): 42 s on 4 vCPUs (Intel Xeon).", "r²SCAN single point with independent-particle optics (14 atoms, 5×5×5 k-mesh, 1 k-point for the optics, 21 empty bands): 19 s on 4 vCPUs (Intel Xeon).", "Together these used 8.1 vCPU-minutes."]}}